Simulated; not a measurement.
{"material": "amorphous SiO₂/largely crystalline HfO₂ with an oxide layer of 50% Dy and 50% Mg", "family": "dipole layers between amorphous silica and largely crystalline hafnia", "design": {"dopant": "Mg", "codopant": "Dy", "share": 50}, "added_cations_1e14_per_cm2": {"Dy": 3.63, "Mg": 3.63}, "method": "Learned potentials made this structure. NEP89 quenched the two films, and PET-MAD relaxed them, and then, with every mass set to 25 u, melted the middle of the stack at 5000 K, held it at 3200 K for 4.5 ps, cooled it to 1400 K in 9 ps and then to 100 K, and relaxed it. r²SCAN in our DFT code at 500 eV (PAW, Γ point, dipole correction) then relaxed it for up to 12 steps, towards 0.12 eV/Å. Atoms tagged 0 stayed where the potentials put them, and those tagged 2 moved as one body. The undoped stacks' and crystalline oxides' values were calculated beforehand in our DFT code, with the same PAW files. A threshold shift is the vacuum step of a blank, which is the same stack with a layer of HfO₂, less this stack's. The learned potential is poor for open 4f shells, so it melted Y in place of Dy, and only the DFT relaxation tells the two apart. There Dy is trivalent, with its 4f electrons held in the core, so their levels are left out of the gap.", "check_against_measurements": "This method missed its check: for six elements, differences between mean shifts were 0.32 V off, where 0.25 was allowed and predicting no change gives 0.44. That supports a large change's direction, and not its size. The other quantities are unchecked. Measured with Dy alone, in other stacks: about −0.25 V from a 1 nm cap, of which an unknown share reached the interface (Van Elshocht et al., Journal of Vacuum Science and Technology B 27, 209, 2009).", "limits": "There is no silicon channel, gate metal or fixed charge, and the layer was put at the interface by hand. The potentials have no explicit long-range electrostatics. PET-MAD's energies favour large dipoles more than r²SCAN's do, so it probably exaggerates differences between layers. The slab's free faces can set its gap. The melt's height is fixed by an assumed volume for each oxide, which the added thickness mostly repeats.", "note": "This is one small glass. Its step scatters from glass to glass by 0.6 to 1.2 V, depending on the layer, so only the mean of many is a prediction. A state's shares are as our DFT code divides it among the atoms, and another division would give other shares.", "caution": "Some of these results are doubtful; see the notes after them.", "zero_of_the_shifts": "The blank only adds HfO₂ to HfO₂, which should shift nothing, yet its vacuum step lies 0.26 ± 0.05 V from that of the stack with no layer, for an unknown cause. So the zero of these shifts is unsure by about that much, and those from the blank were mostly more negative than the measured ones.", "threshold_shift_of_all_cells_V": {"mean": -0.388, "standard_error": 0.078, "cells": 128, "mean_from_the_stack_with_no_layer": -0.124}, "r2SCAN": {"vacuum_step_hafnia_less_silica_eV": -2.703, "slab_gap_eV": 3.146, "highest_filled_state_shares": {"O": 0.94, "Si": 0.03, "Hf": 0.0, "Dy": 0.01, "Mg": 0.01}, "lowest_empty_state_shares": {"O": 0.41, "Si": 0.0, "Hf": 0.59, "Dy": 0.0, "Mg": 0.0}, "threshold_shift_V": 1.111, "largest_force_left_eV_per_angstrom": 0.11, "dopants": {"Dy": {"effective_coordination_number": 4.82, "oxygen_bond_angstrom": 2.223, "share_of_its_oxygens_on_Si": 0.57, "share_of_its_oxygens_on_Hf": 0.57}, "Mg": {"effective_coordination_number": 4.01, "oxygen_bond_angstrom": 2.035, "share_of_its_oxygens_on_Si": 0.5, "share_of_its_oxygens_on_Hf": 0.67}}, "Si_O_Si_bridges": 38, "oxygens_on_one_Si": 20, "O_O_bonds": 0}, "structure_from_the_learned_potentials": {"cell_angstrom": [10.5, 10.5, 29.0], "elements": "O O O Si O Si O Si O O O Si Si O Si O Si O O Si O O O Si Si O O O Si Si O Si O Si O Si O Si O Si O O Si O Si O O O O Si O O O O O O O O O O Si O Si O Si O O O O O Si O O O O O Hf O Hf Hf Hf Hf O O O O Hf O O Hf O O Hf O O Hf O O Hf O O O Hf O O O O Hf O Hf Hf O O O Hf O Hf O Hf O Hf O O Hf O O O O O O O O O O Hf Hf O Hf O Hf O O Hf O Dy Mg Dy O O O O O Mg O O Mg Dy O Dy O Mg O", "tags": "000101100101110000010110110111000110101010011011010010101100001101010001111121112211212122222212221121112121221222111212111222212112112122122112111111111111111111", "positions_angstrom": [[5.747, 2.725, 7.843], [1.735, 3.892, 5.875], [0.318, 4.396, 8.021], [6.322, 2.952, 9.364], [6.294, 5.914, 7.703], [5.089, 0.265, 14.117], [6.539, 0.219, 13.204], [0.259, 4.372, 6.394], [9.318, 0.576, 5.613], [3.539, 8.124, 17.432], [5.131, 6.697, 5.608], [9.804, 6.396, 13.473], [0.971, 4.987, 9.404], [0.969, 10.471, 12.542], [8.843, 1.992, 6.273], [10.344, 5.91, 5.99], [7.461, 5.685, 8.805], [9.013, 8.357, 6.253], [1.593, 8.544, 7.977], [7.296, 6.608, 11.847], [6.5, 4.325, 5.652], [5.524, 8.999, 10.042], [0.356, 8.939, 10.507], [5.953, 2.95, 6.254], [1.396, 8.108, 9.536], [6.317, 7.74, 12.407], [3.918, 0.04, 8.84], [10.448, 4.388, 10.559], [0.225, 3.761, 11.996], [4.181, 8.93, 9.203], [9.634, 3.344, 5.783], [9.035, 6.769, 6.455], [1.346, 0.962, 8.645], [4.87, 6.168, 15.909], [6.742, 3.031, 13.845], [6.416, 5.857, 6.074], [0.828, 6.617, 9.502], [2.049, 9.017, 6.494], [6.953, 1.545, 9.884], [10.226, 0.905, 8.676], [7.258, 6.466, 10.228], [4.352, 7.884, 7.946], [3.193, 3.701, 6.603], [2.446, 4.59, 9.751], [5.877, 4.372, 13.579], [0.735, 9.336, 5.637], [2.915, 8.36, 10.122], [9.446, 3.598, 15.679], [9.304, 1.963, 7.842], [8.144, 10.35, 13.739], [8.743, 6.346, 8.028], [9.842, 10.011, 7.949], [9.795, 2.495, 12.374], [4.4, 3.028, 5.69], [8.853, 6.933, 12.27], [3.531, 5.275, 7.084], [5.214, 3.434, 10.381], [2.016, 4.779, 15.89], [7.236, 1.981, 5.938], [2.794, 10.474, 6.602], [9.833, 9.723, 6.349], [7.792, 6.409, 5.5], [10.354, 10.199, 11.407], [1.374, 1.697, 14.969], [3.943, 6.858, 6.71], [9.857, 0.77, 10.264], [7.516, 4.09, 9.122], [9.994, 4.757, 13.163], [2.828, 7.73, 5.896], [3.059, 2.506, 7.725], [2.815, 0.906, 7.954], [8.859, 10.052, 12.231], [2.04, 8.33, 19.749], [8.827, 1.101, 14.519], [3.921, 1.44, 14.004], [9.67, 5.439, 19.238], [0.503, 5.568, 23.07], [5.905, 7.448, 16.092], [7.81, 9.455, 19.308], [0.582, 6.857, 19.342], [2.254, 8.233, 21.965], [7.502, 5.569, 23.07], [0.696, 7.678, 17.504], [9.022, 6.399, 14.887], [7.504, 6.821, 21.486], [8.149, 6.207, 17.42], [9.252, 8.232, 21.968], [3.809, 2.791, 17.658], [7.501, 4.097, 21.682], [5.75, 2.982, 21.972], [0.502, 9.348, 21.682], [9.251, 4.421, 23.497], [7.504, 0.317, 23.076], [7.5, 1.571, 21.494], [6.316, 0.356, 18.982], [0.502, 0.316, 23.076], [5.757, 9.67, 23.498], [2.252, 4.419, 23.5], [2.165, 0.106, 14.121], [0.719, 0.491, 17.814], [7.505, 9.35, 21.679], [6.207, 7.815, 19.49], [8.71, 3.067, 13.948], [6.896, 5.21, 12.616], [5.747, 1.613, 23.449], [7.741, 9.056, 17.406], [2.251, 6.861, 23.438], [9.125, 4.128, 17.616], [5.752, 6.864, 23.44], [4.001, 5.569, 23.068], [2.462, 4.188, 17.73], [3.999, 4.096, 21.68], [9.25, 9.668, 23.5], [9.254, 1.611, 23.449], [7.893, 7.616, 15.994], [0.742, 7.064, 13.683], [7.721, 6.14, 19.386], [2.25, 1.609, 23.451], [1.977, 9.346, 17.84], [5.75, 4.423, 23.494], [0.285, 1.731, 19.33], [5.673, 2.746, 19.907], [4.065, 9.589, 13.548], [2.25, 2.979, 21.975], [0.502, 6.82, 21.485], [4.003, 6.822, 21.485], [2.255, 9.667, 23.496], [8.622, 2.147, 17.607], [9.255, 6.862, 23.442], [9.131, 7.93, 19.82], [0.555, 3.29, 17.878], [0.502, 1.569, 21.493], [3.579, 0.005, 18.437], [3.821, 6.761, 14.774], [9.25, 2.981, 21.974], [4.048, 1.715, 19.294], [3.999, 1.57, 21.493], [5.755, 8.233, 21.966], [9.299, 2.957, 19.937], [4.004, 0.316, 23.076], [4.007, 9.349, 21.682], [9.066, 0.419, 19.607], [7.519, 2.088, 19.313], [0.502, 4.096, 21.683], [5.322, 9.412, 17.385], [4.666, 7.785, 13.309], [6.904, 10.28, 10.857], [7.389, 4.231, 18.778], [1.791, 3.568, 12.373], [8.172, 9.045, 14.616], [4.262, 5.613, 17.311], [5.512, 0.033, 15.624], [3.573, 3.955, 11.105], [1.891, 9.38, 15.645], [4.373, 4.234, 13.02], [3.817, 6.88, 19.001], [1.768, 7.061, 15.551], [2.191, 5.652, 19.084], [2.729, 3.369, 14.309], [2.219, 2.515, 19.805], [10.296, 1.671, 16.267], [5.742, 5.047, 15.089]]}, "structure_after_r2SCAN": {"cell_angstrom": [10.5, 10.5, 29.0], "elements": "O O O Si O Si O Si O O O Si Si O Si O Si O O Si O O O Si Si O O O Si Si O Si O Si O Si O Si O Si O O Si O Si O O O O Si O O O O O O O O O O Si O Si O Si O O O O O Si O O O O O Hf O Hf Hf Hf Hf O O O O Hf O O Hf O O Hf O O Hf O O Hf O O O Hf O O O O Hf O Hf Hf O O O Hf O Hf O Hf O Hf O O Hf O O O O O O O O O O Hf Hf O Hf O Hf O O Hf O Dy Mg Dy O O O O O Mg O O Mg Dy O Dy O Mg O", "tags": "000101100101110000010110110111000110101010011011010010101100001101010001111121112211212122222212221121112121221222111212111222212112112122122112111111111111111111", "positions_angstrom": [[5.747, 2.725, 7.843], [1.735, 3.892, 5.875], [0.318, 4.396, 8.021], [6.355, 2.936, 9.342], [6.294, 5.914, 7.703], [5.165, 0.227, 13.85], [6.609, 0.172, 12.936], [0.259, 4.372, 6.394], [9.318, 0.576, 5.613], [3.632, 8.049, 17.115], [5.131, 6.697, 5.608], [10.112, 6.428, 13.213], [1.029, 4.983, 9.36], [1.055, 10.504, 12.367], [8.843, 1.992, 6.273], [10.344, 5.91, 5.99], [7.461, 5.685, 8.805], [9.013, 8.357, 6.253], [1.593, 8.544, 7.977], [7.416, 6.437, 11.862], [6.5, 4.325, 5.652], [5.538, 8.979, 10.068], [0.345, 8.912, 10.431], [5.953, 2.95, 6.254], [1.43, 8.087, 9.522], [6.338, 7.368, 12.552], [3.918, 0.04, 8.84], [10.52, 4.365, 10.497], [0.334, 3.723, 11.91], [4.195, 8.934, 9.207], [9.634, 3.344, 5.783], [9.035, 6.769, 6.455], [1.346, 0.962, 8.645], [4.926, 6.148, 15.706], [6.633, 2.845, 13.729], [6.416, 5.857, 6.074], [0.869, 6.601, 9.49], [2.049, 9.017, 6.494], [7.023, 1.528, 9.794], [10.226, 0.905, 8.676], [7.27, 6.412, 10.252], [4.352, 7.884, 7.946], [3.193, 3.701, 6.603], [2.512, 4.591, 9.662], [5.922, 4.267, 13.464], [0.735, 9.336, 5.637], [2.935, 8.359, 10.132], [9.383, 3.683, 15.35], [9.304, 1.963, 7.842], [8.17, 10.392, 13.572], [8.743, 6.346, 8.028], [9.842, 10.011, 7.949], [9.836, 2.502, 12.244], [4.4, 3.028, 5.69], [8.945, 6.909, 12.196], [3.531, 5.275, 7.084], [5.283, 3.382, 10.401], [2.051, 4.758, 15.655], [7.236, 1.981, 5.938], [2.794, 10.474, 6.602], [9.833, 9.723, 6.349], [7.792, 6.409, 5.5], [10.394, 10.177, 11.323], [1.492, 1.657, 14.771], [3.943, 6.858, 6.71], [9.822, 0.757, 10.234], [7.516, 4.09, 9.122], [10.154, 4.774, 13.042], [2.828, 7.73, 5.896], [3.059, 2.506, 7.725], [2.815, 0.906, 7.954], [8.937, 9.993, 12.136], [2.17, 8.237, 19.415], [8.823, 1.172, 14.303], [4.008, 1.407, 13.731], [9.729, 5.403, 18.929], [0.611, 5.496, 22.696], [6.027, 7.369, 15.884], [7.92, 9.42, 18.983], [0.65, 6.813, 19.0], [2.362, 8.161, 21.591], [7.61, 5.497, 22.696], [0.769, 7.653, 17.198], [9.682, 6.695, 14.772], [7.612, 6.749, 21.112], [8.265, 6.095, 17.049], [9.36, 8.16, 21.594], [3.858, 2.706, 17.23], [7.609, 4.025, 21.308], [5.858, 2.909, 21.598], [0.61, 9.276, 21.308], [9.359, 4.349, 23.123], [7.612, 0.245, 22.702], [7.608, 1.498, 21.12], [6.436, 0.296, 18.607], [0.61, 0.244, 22.702], [5.865, 9.598, 23.123], [2.36, 4.347, 23.125], [2.286, 0.087, 13.889], [0.815, 0.425, 17.486], [7.613, 9.278, 21.305], [6.311, 7.824, 19.191], [8.613, 3.182, 13.644], [7.247, 4.937, 12.636], [5.855, 1.541, 23.074], [7.901, 8.916, 17.109], [2.359, 6.789, 23.063], [9.2, 4.089, 17.308], [5.86, 6.792, 23.066], [4.109, 5.497, 22.694], [2.539, 4.136, 17.455], [4.107, 4.024, 21.306], [9.358, 9.596, 23.126], [9.362, 1.539, 23.074], [8.04, 7.563, 15.682], [1.1, 7.009, 13.127], [7.795, 6.102, 19.011], [2.358, 1.537, 23.076], [2.084, 9.286, 17.479], [5.858, 4.351, 23.12], [0.389, 1.684, 18.953], [5.758, 2.685, 19.529], [4.142, 9.543, 13.3], [2.358, 2.906, 21.601], [0.61, 6.748, 21.11], [4.111, 6.749, 21.11], [2.363, 9.595, 23.121], [8.694, 2.095, 17.235], [9.363, 6.79, 23.068], [9.25, 7.897, 19.477], [0.621, 3.236, 17.526], [0.61, 1.497, 21.119], [3.689, -0.069, 18.103], [3.851, 6.707, 14.596], [9.358, 2.909, 21.6], [4.146, 1.667, 18.881], [4.107, 1.498, 21.118], [5.863, 8.161, 21.592], [9.393, 2.903, 19.561], [4.112, 0.244, 22.701], [4.115, 9.277, 21.307], [9.169, 0.387, 19.245], [7.609, 2.028, 18.928], [0.61, 4.024, 21.308], [5.432, 9.302, 17.086], [4.559, 7.683, 13.036], [7.1, 10.219, 10.63], [7.462, 4.194, 18.464], [1.894, 3.474, 12.249], [8.193, 9.084, 14.436], [4.322, 5.544, 17.099], [5.58, -0.006, 15.359], [3.615, 3.928, 11.006], [1.963, 9.305, 15.351], [4.445, 4.316, 12.851], [3.803, 6.841, 18.719], [1.721, 6.993, 15.218], [2.216, 5.569, 18.812], [2.86, 3.319, 14.166], [2.336, 2.496, 19.422], [10.279, 1.638, 15.872], [5.81, 4.99, 14.936]]}, "notes_on_the_results": {"known_limit": "Where our DFT code holds a lanthanide's 4f shell in the core, it uses pslibrary's PAW files with an added f projector. That projector was set by agreement with VASP, so a repeat in VASP isn't wholly independent. "}, "run_times": ["melt and quench of 2 cells with the learned potential PET-MAD, 64 runs (162 atoms): 2,444 to 7,464 s each on 4 vCPUs (AMD EPYC, Intel Xeon).", "r²SCAN relaxation in our DFT code, 128 runs (162 atoms): 111 to 1,557 s each on 16 vCPUs (AMD EPYC, Intel Xeon).", "HSE06 single point in our DFT code, 4 runs (162 atoms): 434 to 1,188 s each on 16 vCPUs (AMD EPYC, Intel Xeon)."]}